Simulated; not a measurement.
{"formula": "La2NiIn", "space_group": "P4/mmm", "property": "Bader charges", "method": {"name": "r²SCAN, with Bader's analysis of the density", "program": "our DFT code", "known_error": "In our tests on over 100 crystals, our DFT code's and VASP's mean charges of an element differed by 0.01 e in the median, and by about 0.3 e at most, in perchlorates, where our DFT code's match a calculation with all the electrons."}, "notes": ["A Bader charge is not an oxidation state: in a salt it's usually smaller, and in an alloy it also counts how the atoms share the space.", "Our own script averages the atoms' charges, and gives any maximum of the density on a bond between two like atoms of a non-metal or metalloid to those atoms.", "Electrons between the atoms, as in an electride, count as an atom's unless the density has a maximum there."], "values": {"mean_charges_e": {"La": 1.16, "Ni": -1.3, "In": -1.01}, "mean_basin_volumes_Å3": {"La": 24.2, "Ni": 22.7, "In": 34.1}}, "structure": {"cell": {"a": 3.608, "c": 8.081}, "sites": [["La", "2g", 0, 0, 0.2078], ["Ni", "1c", 0.5, 0.5, 0], ["In", "1d", 0.5, 0.5, 0.5]], "relaxed_in": "r²SCAN", "starting_structure": "a calculated one from the Alexandria database"}, "ground_state": {"method": "r²SCAN", "program": "our DFT code", "energy_above_hull_meV_per_atom": 85, "magnetic_order": "none"}, "run_times": {"this_property": ["Our DFT code, r²SCAN single point with Bader charges (4 atoms, 1,944 k-points): 23 s on 4 vCPUs (AMD EPYC)."]}}